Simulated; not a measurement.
{"formula": "Mn3Co3Ga2", "space_group": "Pmmm", "property": "surface energy and work function", "of": {"face": "(1 0 0)", "terminations": ["MnCoGa2, with Mn2Co2 at 1.92 Å beneath it as cut", "Mn2Co2, with MnCoGa2 at 1.92 Å beneath it as cut"]}, "method": {"name": "r²SCAN on a slab", "program": "dft", "known_error": "In our r²SCAN tests on four faces of Fe and Ni, work functions were 0.25 to 1.0 eV too low, and Fe's mean surface energy matched measurement; other magnets' are untested."}, "notes": ["The slab was started in the crystal's magnetic order, and no other was tried at the face.", "The surface stress is rough: in our test on one face of a metal, it went from 0.8 to 1.9 N/m with the mesh and the thickness.", "The moments are sizes, for each element's outermost atoms, however deep those lie. Each is within a sphere whose radius is about 0.4 of its atom's shortest bond, so a change in that bond at the face changes the value by that alone.", "The cut breaks 15.0 Co–Ga (2.66 to 2.74 Å), 15.0 Mn–Co (2.60 to 2.64 Å), 15.0 Mn–Ga (2.60 Å), 7.5 Co–Co (2.60 Å) and 7.5 Mn–Mn (2.76 Å) bonds per nm², for the two new faces together.", "The slab's two sides differ, so its energy and stress are their means, and any pair of numbers is in the order of the terminations.", "The slab is bare and stoichiometric. A learned potential (PET-OMat) chose its cut and starting positions, from which r²SCAN relaxed it, with its middle held. A reconstruction may have been missed, and no other thickness was tried.", "The remaining notes are on the crystal's structure and ground state.", "r²SCAN puts the magnetic metals Cr, Fe and Co too low in energy beside many of their compounds, so one that has been made can seem unstable, most of all where that element is among its competing phases.", "r²SCAN can give a metal moments that are too large, or that the real one lacks, and can choose the wrong order.", "r²SCAN's large moments on Mn made several metals' volumes over 5% too large in our tests."], "caution": "The crystal's structure or ground state is in some doubt; see the notes after the results.", "structure": {"cell": {"a": 3.832, "b": 3.508, "c": 7.598}, "sites": [["Mn", "1a", 0, 0, 0], ["Mn", "2s", 0.5, 0, 0.2618], ["Co", "1c", 0, 0, 0.5], ["Co", "1f", 0.5, 0.5, 0], ["Co", "1h", 0.5, 0.5, 0.5], ["Ga", "2r", 0, 0.5, 0.2572]], "relaxed_in": "r²SCAN", "starting_structure": "a calculated one from the Alexandria database", "slab": {"atoms": 24, "thickness_A": 11.5, "surface_cell": {"a": 3.51, "b": 7.6, "gamma": 90.0}}}, "values": {"mean_surface_energy_J_per_m2": 1.92, "work_function_eV": [4.59, 4.29], "mean_tensile_surface_stress_averaged_over_directions_N_per_m": 1.9, "outer_atoms_move_out_from_slab_middle_A": [{"Mn": 0.13, "Co": -0.15, "Ga": 0.06}, {"Mn": 0.12, "Co": {"least": -0.22, "greatest": -0.09}}], "moment_within_spheres_of_topmost_atoms_μB": [{"Mn": 3.92, "Co": 1.78}, {"Mn": 3.94, "Co": 1.84}], "their_moment_within_spheres_in_the_crystal_μB": [{"Mn": 3.58, "Co": 1.7}, {"Mn": 3.43, "Co": 1.84}]}, "ground_state": {"method": "r²SCAN", "program": "dft", "energy_above_hull_meV_per_atom": 41, "magnetic_order": "ferromagnetic", "kind_of_order_is_decided_in_this_method": false}, "notes_on_the_results": {"notes": ["The remaining notes are on the crystal's structure and ground state.", "The crystal's relaxation moved far from the starting structure.", "The magnetic order is undecided, since the lowest states are too close to rank with confidence."]}, "run_times": {"this_property": ["The learned potential PET-OMat, first guess at the structure, which DFT may not use (8 atoms): 7 s on 4 vCPUs (Intel Xeon).", "The learned potential PET-OMat, screening and relaxations of candidate slabs, 3 runs (at most 96 atoms): from 23 s (1 face) to 1.9 min (12 faces) on 16 vCPUs (AMD EPYC), summing to 2.7 min.", "r²SCAN relaxation in a fixed cell (16 atoms, 110 k-points, spin-polarised, cell with vacuum, 5 steps): 2.2 min on 4 vCPUs (AMD EPYC 9R45).", "r²SCAN single point, 5 runs (spin-polarised): from 96 s (8 atoms, 2,176 k-points) to 4.4 min (24 atoms, 120 k-points, cell with vacuum) on 4 vCPUs (Intel Xeon), summing to 15 min.", "r²SCAN single point (24 atoms, 128 k-points, spin-polarised, cell with vacuum): 3.9 min on 16 vCPUs (Intel Xeon).", "r²SCAN relaxation in a fixed cell, 2 runs (24 atoms, spin-polarised, cell with vacuum, 5 steps): 3.0 min (55 k-points) and 4.6 min (50 k-points) on 4 vCPUs.", "Together these used 3.4 vCPU-hours.", "These runs were for 3 cuts of its faces together."]}}